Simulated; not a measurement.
{"formula": "ScAl", "space_group": "Pm-3m", "property": "dilute substitutional solute", "of": {"solute": "Sn"}, "method": {"name": "r²SCAN supercell, relaxed in a fixed cell and corrected for its strain", "program": "dft", "known_error": "In pure non-magnetic metals, plain r²SCAN missed 22 measured heats of solution by 0.13 eV on average and up to 0.5, 32 changes of volume by 0.6 Å³ and up to 3.8, with transition metals' the worst, and 18 bindings with a vacancy by 0.07 eV and up to 0.2, and all three heats at saturation were 0.3 to 0.7 eV too high; no compound was checked."}, "notes": ["One atom of Sn took the place of one of Al or Sc in a supercell of 54 atoms that repeats every 10.1 Å, and the atoms were relaxed in the fixed cell. Each of two unlike sites was calculated.", "The remaining notes are on the crystal's structure and ground state.", "A real form can lie above another if it is made at high pressure or temperature. DFT can also misrank two forms, as r²SCAN puts rutile above anatase, and hcp Co above bcc."], "caution": "The crystal's structure or ground state is in some doubt; see the notes after the results.", "structure": {"cell": {"a": 3.37}, "sites": [["Sc", "1a", 0, 0, 0], ["Al", "1b", 0.5, 0.5, 0.5]], "relaxed_in": "r²SCAN", "starting_structure": "a calculated one from the Materials Project"}, "values": {"replaces": "Al", "heat_of_solution_from_its_element_eV": -0.58, "chemical_potential_of_the_replaced_atom_for_that_heat_from_its_element_eV": -0.76, "heat_of_solution_at_saturation_eV": 1.05, "change_of_volume_Å3_per_solute_atom": 7.4, "strongest_binding_with_a_neighbouring_vacancy_that_is_not_rare_at_that_chemical_potential_eV": 0.23, "that_vacancy_is_of": "Al"}, "ground_state": {"method": "r²SCAN", "program": "dft", "energy_above_hull_meV_per_atom": 6, "magnetic_order": "none"}, "notes_on_the_results": {"notes": ["Its heat of solution on Al is −0.58 eV, counted from grey Sn (space group Fd-3m), so dissolving it gives off heat. That is for the growth of the host that favours the solute most, with a chemical potential, counted from the element at 0 K, of −0.76 eV for Al, in equilibrium with solid Sc₂Al from the Materials Project. The heat would be 1.44 eV on Sc, in the growth that favours each. So those differences needn't be site preferences. The Sn prefers the site of Al to that of Sc by 2.14 eV where the host is grown poorest in Al, and the site of Al to that of Sc by 1.91 eV where it is poorest in Sc. At saturation the heat on Al is 1.05 eV, with chemical potentials, counted from the elements at 0 K, of −1.51 eV for Sn and −0.65 eV for Al, in equilibrium with solid ScAl₂ from the Materials Project and solid Sc₅Sn₃ from the Materials Project. The higher the heat at saturation, the less dissolves. r²SCAN puts grey tin about 0.1 eV too low beside the metal, which raises a heat that is counted from it.", "With the Sn on Al, relaxing moves the nearest atoms: 8 Sc by 0.04 Å outwards; 6 Al by 0.05 Å outwards. The Sn stays on the site, and as nearest neighbours has 8 Sc at 2.96 Å and 6 Al at 3.42 Å. By the cell's stress and the host's bulk modulus, each atom of Sn would swell the crystal by 7.4 Å³, or 39% of a mean atom's volume. This state has no moments, and no run started with one on the solute.", "On Sc the Sn would change the volume by +3.5 Å³, and has 8 Al at 2.96 Å and 6 Sc at 3.30 Å.", "Its binding energy with a vacancy of Al at 3.37 Å is 0.23 eV, so they attract. There the Sn, which is on Al, moves 0.07 Å towards the empty site. With other neighbours it is 0.15 eV for Sc at 2.92 Å. Each is counted from the solute and the vacancy in cells of their own, with every cell corrected for its strain. A lone vacancy takes 0.65 eV on Al and 1.17 eV on Sc, in the growth for which the heat of solution is given. A kind that takes over 0.3 eV more than the cheapest is rare, and its binding doesn't count.", "No site between the atoms was calculated. Each cell was relaxed again after the Sn, or a lone vacancy's neighbour, had been pushed 0.3 Å off its place, so that no symmetry could hold it. That gained no more than 0.02 eV. A lower form may still have been missed. Zero-point motion and the entropy of vibrations are left out.", "The remaining notes are on the crystal's structure and ground state.", "The crystal lies 6 meV per atom above another structure of this formula, one from OQMD in space group Pbam."]}, "run_times": {"this_property": ["Choice of a supercell: 4 s on 16 vCPUs (AMD EPYC).", "r²SCAN single point (2 atoms, 3,456 k-points): 5 s on 4 vCPUs (AMD EPYC).", "r²SCAN single point (53 atoms, 3×3×3 k-mesh, spin-polarised): 22 s on 16 vCPUs (AMD EPYC).", "r²SCAN single point, 2 runs (2 atoms, 3,456 k-points): 5 to 6 s each on 4 vCPUs (AMD EPYC).", "r²SCAN single point, 13 runs: from 13 s (54 atoms, 3×3×3 k-mesh, spin-polarised) to 2.3 min (54 atoms, 128 k-points) on 16 vCPUs, summing to 9.6 min.", "r²SCAN relaxation in a fixed cell, 18 runs (3×3×3 k-mesh): from 10 s (54 atoms, 3 steps) to 2.1 min (54 atoms, 9 steps) on 16 vCPUs, summing to 11 min.", "r²SCAN relaxation in a fixed cell (53 atoms, 3×3×3 k-mesh, 6 steps): 18 s on 16 vCPUs (AMD EPYC).", "Together these used 5.7 vCPU-hours.", "Its runs, timed or not, include those on the perfect crystal, but not any shared ones behind its elements' energies and its competing phases."]}}